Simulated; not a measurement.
{"formula": "MnNi5P", "space_group": "P4/mmm", "property": "magnetic moments under pressure", "method": {"name": "r²SCAN, from cells of slightly less and more volume with the shape and atoms relaxed, at 0 K", "program": "dft", "known_error": "In our tests of r²SCAN on three strongly magnetic metals, the net moment's fall with pressure was within 12% of the measured one in two of them, but three times too small in YFe₂, and in 29 crystals whose d ln m/d ln V was 1 or more, another meta-GGA found no magnetic order in half, and typically differed by a factor of two in the rest."}, "notes": ["The remaining notes are on the crystal's structure and ground state.", "r²SCAN can give a metal moments that are too large, or that the real one lacks, and can choose the wrong order."], "structure": {"cell": {"a": 3.566, "c": 6.249}, "sites": [["Mn", "1a", 0, 0, 0], ["Ni", "1c", 0.5, 0.5, 0], ["Ni", "4i", 0, 0.5, 0.2905], ["P", "1d", 0.5, 0.5, 0.5]], "relaxed_in": "r²SCAN", "starting_structure": "a calculated one from the Alexandria database"}, "values": {"log_moment_slope_with_log_volume": 0.77, "hydrostatic_bulk_modulus_GPa": 192}, "ground_state": {"method": "r²SCAN", "program": "dft", "energy_above_hull_meV_per_atom": 18, "magnetic_order": "ferromagnetic"}, "notes_on_the_results": {"notes": ["With 2% less and more volume (steps of 0.02 in ln V), and the shape and atoms relaxed, in the same magnetic order, the pressure changes by +4.02 and −3.64 GPa, which is a bulk modulus of 192 GPa. Each 1% of volume changes a by 0.32% and c by 0.35%.", "The integral of the spin density's size, which is 0.75 μB per atom, changes by −1.40% when squeezed and by +1.67% when stretched, so d ln m/d ln V is 0.77. The net moment changes by −0.057 and +0.071 μB per formula unit."]}, "run_times": {"this_property": ["r²SCAN relaxation in a fixed cell, 5 runs (7 atoms, 1,152 k-points, spin-polarised): from 7 s (1 step) to 16 s (3 steps) on 16 vCPUs (AMD EPYC), summing to 61 s."]}}